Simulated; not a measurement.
{"formula": "Ba2NiTcO6", "space_group": "R-3m", "property": "magnetic ground state among collinear orders", "method": {"name": "r²SCAN+U (U = 2.4 eV on Ni)", "program": "dft", "known_error": "On oxides and halides with a U in our tests, it told rightly whether a magnet has a net moment or is an antiferromagnet in 158 of 184, missed measured ordered moments by 0.3 μB on average, and gave an order to 10 of 11 that really have none. Its competing phases and elements may have used any of our builds. Put on one zero, their energies agreed within 0.13 meV per atom in nine of ten, but about one magnetic run in fifty ended in another state."}, "notes": ["The moments are spins alone, and a site's is that within a sphere whose radius is about 0.4 of its atom's shortest bond. That holds only a third to three quarters of a 4d or 5d ion's spin.", "A label such as Tc1 counts that element's sites, in the structure's order."], "caution": "Some of these results are doubtful; see the notes after them.", "values": {"magnetic_order": "ferromagnetic", "kind_of_order_is_decided_in_this_method": false, "net_moment_μB_per_formula_unit": 3.0, "magnetisation_T": 0.26, "site_moments_μB": {"Ni": 1.68, "Tc1": 0.53, "Tc2": 0.62, "O1": 0.07, "O2": 0.06}, "list_of_orders": [{"order": "parallel spins", "energy_meV_per_magnetic_atom": 0}, {"order": "spins opposed in none of the Ni–Tc2 pairs at 2.61 Å, half of the Ni–Tc1 pairs at 3.93 Å and all of the Ni–Ni pairs at 5.34 Å", "energy_meV_per_magnetic_atom": 1.2}, {"order": "spins opposed in none of the Ni–Tc2 pairs at 2.61 Å, half of the Ni–Tc1 pairs at 3.93 Å and 1/3 of the Ni–Ni pairs at 5.34 Å", "energy_meV_per_magnetic_atom": 4.7}, {"order": "spins opposed in none of the Ni–Tc2 pairs at 2.61 Å, all of the Ni–Tc1 pairs at 3.93 Å and none of the Ni–Ni pairs at 5.34 Å", "energy_meV_per_magnetic_atom": 13.6}, {"order": "Ni opposed to Tc (spins opposed in all of the Ni–Tc2 pairs at 2.61 Å, all of the Ni–Tc1 pairs at 3.93 Å and none of the Ni–Ni pairs at 5.34 Å)", "energy_meV_per_magnetic_atom": 25}]}, "structure": {"cell": {"a": 5.757, "c": 28.22}, "sites": [["Ba", "6c", 0, 0, 0.1273], ["Ba", "6c", 0, 0, 0.2857], ["Ni", "6c", 0, 0, 0.4073], ["Tc", "3a", 0, 0, 0], ["Tc", "3b", 0, 0, 0.5], ["O", "18h", 0.1543, 0.8457, 0.4593], ["O", "18h", 0.1584, 0.8416, 0.0383]], "relaxed_in": "r²SCAN+U (U = 2.4 eV on Ni)", "starting_structure": "a calculated one from the Alexandria database"}, "ground_state": {"method": "r²SCAN+U", "program": "dft", "energy_above_hull_meV_per_atom": 17}, "notes_on_the_results": {"notes": ["By their coarse meshes of k-points, the list's energies can be several meV off.", "The crystal lies 17 meV per atom above another structure of this formula, one from our own calculations in space group Fm-3m.", "The magnetic order is undecided, since the lowest states are too close to rank with confidence. One of them has opposed spins and no net moment, and the values are for another. The pairs that O bridges at over 140° are Ni–O–Tc at 3.93 Å (176°).", "This is the lowest state found from 19 collinear starts. The list's distances and energies, per Ni or Tc atom, are from rougher runs with fewer k-points, on the structure relaxed from parallel spins. With the two compared states relaxed and with the full k-points, the best other state lies 0.4 meV per Ni or Tc atom higher. The list leaves out further states, from +6.0 up.", "The electrons with a U may settle in several states, and this is the lowest that a search found in this cell.", "The crystal has moments on Tc, which has no U, and in our tests on such compounds so narrow a gap in r²SCAN+U was typically a seventh of HSE06's."]}}